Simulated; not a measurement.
{"formula": "Au2NiAl", "space_group": "P4/mmm", "property": "optical response and colour of a metal", "method": {"name": "r²SCAN", "program": "dft", "known_error": "In our tests on 21 metals, its reflectance near 633 nm missed the measured one by 4 percentage points in the median, but by 19 to 28 in copper, TiN and AuAl₂, and in an earlier test by 38 in VN."}, "notes": ["The spectrum is that of independent particles, without local fields or spin–orbit coupling. The free electrons' damping isn't calculated, but taken as 0.1 eV. The transitions between bands are smeared by 0.1 eV, and their lifetimes, which would smooth peaks and dips, are left out.", "A reflectance is a flat surface's at normal incidence, and the colour is that of its mirror reflection in daylight. They and ε are means over polarisations. The film is free-standing and has that mean ε, and the sunlight is AM1.5G. The sphere is far smaller than the wavelength, and a value for a range is a mean over photon energy. The dip is the lowest clear local minimum from 390 to 750 nm, and its place is only rough.", "r²SCAN puts the filled d bands of Au too high, so any transitions from them begin too low, in a true metal by some tenths of an eV.", "The lowest plasmon is taken as the first energy at which ε₁ rises through zero with an ε₂ under 2, or under 5 if that zero is sharp. The strongest peak of energy loss can lie far higher. Over 8 eV ε₁ often grazes zero, so the plasmon can be many eV wide, and another zero could have counted. Its energy hasn't been tested against measurement."], "structure": {"cell": {"a": 4.034, "c": 3.62}, "sites": [["Au", "2e", 0, 0.5, 0.5], ["Ni", "1a", 0, 0, 0], ["Al", "1c", 0.5, 0.5, 0]], "relaxed_in": "r²SCAN", "starting_structure": "a calculated one from the Alexandria database"}, "values": {"unscreened_plasma_energy_of_free_electrons_eV": 5.7, "least_unscreened_plasma_energy_over_polarisations_eV": 3.99, "polarisation_of_plasmon_and_onset": "across c", "lowest_plasmon_eV": 14.76, "interband_onset_eV": null, "reflectance_percent": {"450 nm": 59, "550 nm": 58, "633 nm": 49, "650 nm": 49}, "permittivity_at_633_nm": {"ε1": 7.6, "ε2": 19}, "dip_in_reflectance": {"wavelength_nm": 670, "reflectance_percent": 49}, "interband_ε2": {"0.5 eV": 21, "0.75 eV": 23, "1 eV": 38, "1.25 eV": 26, "1.5 eV": 16, "2 eV": 20, "3 eV": 14, "5 eV": 6.8}, "colour_CIELAB": {"L*": 80, "a*": -6, "b*": -3, "C*": 6}, "sunlight_absorbed_by_an_opaque_piece_percent": 38, "daylight_through_a_10_nm_film_percent": 17, "width_of_hyperbolic_range_eV": 0.0, "absorption_of_a_small_sphere_in_water_um2_per_um3": {"400 to 700 nm": 13, "700 to 1350 nm": 6.0}, "mean_interband_ε2_from_800_to_2500_nm": 26}, "ground_state": {"method": "r²SCAN", "program": "dft", "energy_above_hull_meV_per_atom": 97, "magnetic_order": "none"}, "notes_on_the_results": {"notes": ["The free electrons' plasma energy is 5.70 eV (6.4 across c and 4.0 along c). The plasmon is given for light polarised across c, where the crystal conducts best. That polarisation's ε₁ first rises through zero at 1.80 eV, but with an ε₂ of 16 that is too damped to count as a plasmon. The lowest zero that is sharp, or has little loss, is the plasmon at 14.76 eV.", "Up to 8 eV, the mean ε₂ of the transitions between bands has local peaks of 38 at 1.0 eV and 29 at 2.3 eV. For light polarised across c, the ε₂ of the transitions between bands is already over 1 at 0.3 eV, the lowest energy that is looked at, so no onset is given. A clear window, in which it stays under 1 just above the plasmon, is looked for only where the plasmon lies under 5 eV.", "Between 0.5 and 5 eV, a small sphere of it in water absorbs with its most prominent peak at 1.66 eV, where its cross-section for each volume is 11 μm² per μm³ and ε is −3.3 + 15i for the polarisation that absorbs most. By 5 eV that cross-section has risen further, to 69. The sphere's plasmon needs ε₁ near −3.5 and a small ε₂.", "From 0.64 eV to 1.13 eV, ε₁ is negative for one polarisation and positive for another, and that is the widest of several such stretches. But to count as hyperbolic it has to be larger in size than ε₂ in both, and no such range is 0.05 eV wide. Within that stretch it comes nearest at 0.84 eV, where ε is −30 + 34i across c and 24 + 31i along c."]}, "run_times": {"this_property": ["r²SCAN single point with independent-particle optics (4 atoms, 972 k-points, 55 bands, k·p interpolation between the k-points): 44 s on 4 vCPUs (Intel Xeon)."]}}